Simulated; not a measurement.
{"formula": "Rb3SbAt", "space_group": "C2/m", "property": "relaxed structure and formation energy", "method": {"name": "r²SCAN+rVV10", "program": "our DFT code", "known_error": "On compounds with a large volume per atom in our tests, it missed measured formation enthalpies by 0.06 eV per atom and volumes by 1.7% on average."}, "notes": ["A learned potential took the relaxation's first steps, and DFT finished it. No distortion of lower symmetry was looked for, except any that an order of spins or orbitals brings, so the crystal may be unstable against one.", "The values with spin–orbit coupling rest on a further run, with no atom moved. All the others leave it out. In our tests on six compounds, our DFT code and VASP differed by 0.01 eV per atom on average in the coupling's effect on the formation energy.", "The hull is built from a list of measured and predicted phases of these elements, in the same method. Most of those were relaxed by a learned potential and then loosely by DFT, which in a few left the potential's cell as it was.", "A label such as Rb1 counts that element's sites, in the structure's order.", "Our list of phases has no other structure of this formula, so none was compared.", "Nearly all the compounds of At from which the hull is built are copies of like elements' compounds, so a missing competing phase is likelier than usual.", "Spin–orbit coupling, left out unless a result names it, is strong in At. In our r²SCAN tests it raised four astatides' formation energies by 0.2 eV per At atom, lowered KAtF₄'s by as much, and narrowed the astatides' gaps by up to 0.9 eV.", "Astatine has no stable isotope, so this crystal is radioactive.", "Its two gaps alone don't show whether spin–orbit coupling has inverted the bands.", "With spin–orbit coupling a gap in r²SCAN+rVV10 is usually too narrow, unless the bands are inverted, so it needn't be nearer the real one than the gap without."], "caution": "Some of these results are doubtful; see the notes after them.", "structure": {"cell": {"a": 12.025, "b": 5.981, "c": 14.064, "beta": 108.15}, "sites": [["Rb", "4i", 0.1015, 0, 0.3577], ["Rb", "4i", 0.3114, 0, 0.1657], ["Rb", "4i", 0.3609, 0, 0.9121], ["Sb", "4i", 0.043, 0, 0.9133], ["At", "4i", 0.2045, 0, 0.6379]], "relaxed_in": "r²SCAN+rVV10", "before_relaxation": {"source": "a guess, made by putting other elements into another crystal's structure, with its cell estimated from like compounds, by learned potentials and a fit to DFT's volumes", "space_group": "C2/m", "cell": {"a": 12.121, "b": 6.058, "c": 14.316, "beta": 108.32}, "sites": [["Rb", "4i", 0.0968, 0, 0.3601], ["Rb", "4i", 0.3202, 0, 0.1779], ["Rb", "4i", 0.3572, 0, 0.9199], ["Sb", "4i", 0.0364, 0, 0.9136], ["At", "4i", 0.2145, 0, 0.6429]]}}, "values": {"formation_energy_eV_per_atom": -0.912, "energy_above_hull_meV_per_atom": 23, "band_gap_eV": 0.32, "gap_is_direct": false, "least_direct_gap_eV": 0.64, "density_g_per_cm3": 4.06, "volume_Å3_per_atom": 48.06, "magnetic_order": "none", "formation_energy_with_spin_orbit_eV_per_atom": -0.868, "band_gap_with_spin_orbit_eV": 0.18, "least_direct_gap_with_spin_orbit_eV": 0.52, "dimensions_of_bonding": 3, "is_polar": false, "nearest_neighbours_Å": {"Sb–Sb": 2.93, "Rb–Rb": 3.49, "Rb–Sb": 3.66, "Rb–At": 3.7}, "neighbours": {"Rb1": "1 Sb at 3.66 Å, 4 At (1 at 3.70, 1 at 3.74 and 2 at 3.78 Å) and 1 Rb at 4.23 Å", "Rb2": "5 Rb at 3.61 to 4.41 Å, 4 Sb (2 at 3.80, 1 at 3.98 and 1 at 4.06 Å) and 2 At at 4.12 Å", "Rb3": "5 Rb (4 at 3.49 to 3.79 and 1 at 4.41 Å), 5 Sb (2 at 3.70, 2 at 3.81 and 1 at 3.83 Å) and 1 At at 3.73 Å", "Sb": "1 Sb at 2.93 Å and 10 Rb at 3.66 to 4.06 Å", "At": "7 Rb at 3.70 to 4.12 Å"}, "lowest_mixture_of_other_formulas": [{"formula": "Rb2Sb", "space_group": "Pnma", "share_of_atoms": 0.6, "formation_energy_eV_per_atom": -0.549, "structure_is_by_analogy": true}, {"formula": "RbAt", "space_group": "Pm-3m", "share_of_atoms": 0.4, "formation_energy_eV_per_atom": -1.516, "structure_is_by_analogy": true}], "energy_above_that_mixture_meV_per_atom": 23}, "notes_on_the_results": {"notes": ["With a gap as narrow as this crystal's, r²SCAN+rVV10 can put the wrong valley lowest, as it does in Ge.", "The formation energy is relative to bcc Rb, rhombohedral Sb and solid At₂ (a calculated form, as the solid has never been made).", "The relaxed crystal is itself among the listed phases, one built by analogy with a form of Rb₃SbI.", "No moments survive from a start with parallel spins.", "The band gap is indirect, from the zone-boundary point k = (1, 0, 0) to the zone-boundary point k = (0, 0, 0.5). The least direct gap lies at a point near k = (0.11, 0, −0.44). Here k is in the reciprocal axes of the conventional cell.", "In r²SCAN+rVV10, a gap as narrow as this crystal's is often half the real one, or less."]}, "run_times": {"relaxation_and_ground_state": ["The learned potential PET-MAD, first guess at the structure, which DFT may not use (10 atoms): 8 s on 4 vCPUs (Intel Xeon).", "Our DFT code, r²SCAN+rVV10 single point, 4 runs (10 atoms): from 20 s (30 k-points, light settings) to 75 s (24 k-points, spin-polarised) on 4 vCPUs (Intel Xeon), summing to 3.3 min.", "Our DFT code, r²SCAN+rVV10 relaxation, 2 runs (10 atoms): 57 s (100 k-points, 2 steps) and 3.4 min (50 k-points, 17 steps) on 16 vCPUs (Intel Xeon).", "Our DFT code, r²SCAN+rVV10 single point with band energies, 3 runs (10 atoms, 48 k-points): from 25 s (bands at 33 k-points) to 42 s (bands at 102 k-points) on 16 vCPUs (Intel Xeon), summing to 96 s.", "Our DFT code, r²SCAN+rVV10 single point with band energies (10 atoms, 48 k-points, bands at 11 k-points): 58 s on 4 vCPUs (Intel Xeon).", "Our DFT code, r²SCAN+rVV10+SOC single point with band energies, 2 runs (10 atoms, 30 k-points): 1.8 min (bands at 12 k-points) and 12 min (with a search for the band edges over many further k-points) on 16 vCPUs (Intel Xeon).", "Together these used 5.6 vCPU-hours."]}}